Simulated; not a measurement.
{"formula": "Ti3Cu3Ga2", "space_group": "Pmmm", "property": "relaxed structure and formation energy", "method": {"name": "r²SCAN", "program": "dft", "known_error": "On alloys and other crystals with few anions or none in our tests, it missed measured formation enthalpies by 0.05 eV per atom and volumes by 1.5% on average. Its competing phases and elements may have used any of our builds. Put on one zero, their energies agreed within 0.13 meV per atom in nine of ten, but about one magnetic run in fifty ended in another state."}, "notes": ["A learned potential took the relaxation's first steps, and DFT finished it. No distortion of lower symmetry was looked for, except any that an order of spins or orbitals brings, so the crystal may be unstable against one.", "The hull is built from a list of measured and predicted phases of these elements, in the same method. Most of those were relaxed by a learned potential and then loosely by DFT, which in a few left the potential's cell as it was.", "In our tests the cohesive energies of 22 transition metals missed by 0.4 eV per atom on average, and a compound carries its elements' errors in proportion.", "The states at the Fermi level are averaged over about 0.1 eV.", "A label such as Ti1 counts that element's sites, in the structure's order.", "The formation energy is relative to ω-Ti (lower in r²SCAN than its usual form), fcc Cu and α-Ga.", "Our list of phases has no other structure of this formula, so none was compared.", "r²SCAN can give a metal moments that are too large, or that the real one lacks, and can choose the wrong order."], "caution": "Some of these results are doubtful; see the notes after them.", "values": {"formation_energy_eV_per_atom": -0.252, "energy_above_hull_meV_per_atom": 80, "cohesive_energy_eV_per_atom": 4.18, "band_gap_eV": 0.0, "states_at_fermi_level_per_eV_per_atom": 0.5, "unenhanced_sommerfeld_coefficient_mJ_per_K2_per_mol_of_atoms": 1.17, "density_g_per_cm3": 6.9, "volume_Å3_per_atom": 14.26, "magnetic_order": "ferromagnetic", "kind_of_order_is_decided_in_this_method": false, "net_moment_μB_per_formula_unit": 1.69, "dimensions_of_bonding": 3, "is_polar": false, "nearest_neighbours_Å": {"Cu–Cu": 2.6, "Ti–Ga": 2.61, "Ti–Cu": 2.62}, "neighbours": {"Ti1": "4 Ga at 2.73 Å, 4 Cu at 2.76 Å and 4 Ti at 2.83 Å [cuboctahedron]", "Ti2": "4 Ga at 2.61 Å and 8 Cu (4 at 2.62 and 4 at 2.83 Å) [cuboctahedron]", "Ti3": "4 Cu at 2.74 Å, 4 Ga at 2.75 Å and 4 Ti at 2.83 Å [cuboctahedron]", "Cu1": "4 Cu at 2.60 Å, 4 Ga at 2.63 Å and 4 Ti at 2.83 Å [cuboctahedron]", "Cu2": "2 Cu at 2.60 Å, 6 Ti (2 at 2.62, 2 at 2.74 and 2 at 2.76 Å) and 4 Ga at 2.83 Å [cuboctahedron]", "Ga": "6 Ti (2 at 2.61, 2 at 2.73 and 2 at 2.75 Å) and 6 Cu (2 at 2.63 and 4 at 2.83 Å) [cuboctahedron]"}, "shortest_distances_of_other_pairs_Å": {"Ga–Ga": 3.39}, "lowest_mixture_of_other_formulas": [{"formula": "TiCuGa", "space_group": "P6_3/mmc", "share_of_atoms": 0.443, "formation_energy_eV_per_atom": -0.379, "structure_is_by_analogy": true}, {"formula": "TiCu4", "space_group": "Pnma", "share_of_atoms": 0.284, "formation_energy_eV_per_atom": -0.091, "structure_is_from": "the Materials Project"}, {"formula": "Ti5Ga3", "space_group": "I4/mcm", "share_of_atoms": 0.273, "formation_energy_eV_per_atom": -0.507, "structure_is_from": "the Materials Project"}], "energy_above_that_mixture_meV_per_atom": 80}, "structure": {"cell": {"a": 3.97, "b": 4.034, "c": 7.123}, "sites": [["Ti", "1a", 0, 0, 0], ["Ti", "1c", 0, 0, 0.5], ["Ti", "1f", 0.5, 0.5, 0], ["Cu", "1h", 0.5, 0.5, 0.5], ["Cu", "2r", 0, 0.5, 0.2649], ["Ga", "2s", 0.5, 0, 0.2622]], "relaxed_in": "r²SCAN", "before_relaxation": {"source": "a calculated one from the Alexandria database", "space_group": "Pmmm", "cell": {"a": 4.043, "b": 4.066, "c": 7.073}, "sites": [["Ti", "1a", 0, 0, 0], ["Ti", "1c", 0, 0, 0.5], ["Ti", "1f", 0.5, 0.5, 0], ["Cu", "1h", 0.5, 0.5, 0.5], ["Cu", "2r", 0, 0.5, 0.2641], ["Ga", "2s", 0.5, 0, 0.2604]]}}, "notes_on_the_results": {"notes": ["The magnetic order is undecided, since the lowest states are too close to rank with confidence."]}, "run_times": {"relaxation_and_ground_state": ["The learned potential PET-MAD, first guess at the structure, which DFT may not use (8 atoms): 18 s on 4 vCPUs (AMD EPYC).", "r²SCAN single point, 9 runs (8 atoms): from 13 s (392 k-points, light settings) to 41 s (400 k-points, spin-polarised, light settings) on 4 vCPUs, summing to 3.9 min.", "r²SCAN single point, 16 runs (spin-polarised): from 12 s (16 atoms, 196 k-points, light settings) to 2.2 min (32 atoms, 240 k-points) on 16 vCPUs (AMD EPYC), summing to 10 min.", "r²SCAN relaxation, 3 runs (spin-polarised): from 18 s (8 atoms, 336 k-points, 6 steps) to 1.8 min (32 atoms, 96 k-points, 5 steps) on 16 vCPUs (AMD EPYC), summing to 3.2 min.", "r²SCAN single point with band energies (8 atoms, 960 k-points, bands at 338 k-points, spin-polarised): 14 s on 16 vCPUs (AMD EPYC).", "Together these used 4.0 vCPU-hours."]}}